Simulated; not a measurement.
{"material": "amorphous SiO₂/largely crystalline HfO₂ with an oxide layer of Hg, at 10.9×10¹⁴ cations/cm²", "family": "thinner and thicker dipole layers between amorphous silica and largely crystalline hafnia", "design": {"dopant": "Hg", "codopant": null, "share": 50, "cations": 12}, "added_cations_1e14_per_cm2": {"Hg": 10.88}, "method": "Learned potentials made this structure. NEP89 quenched the two films, and PET-MAD relaxed them, and then, with every mass set to 25 u, melted the middle of the stack at 5000 K, held it at 3200 K for 4.5 ps, cooled it to 1400 K in 9 ps and then to 100 K, and relaxed it. r²SCAN at 500 eV (PAW, Γ point, dipole correction) then relaxed it for up to 12 steps, towards 0.12 eV/Å. Atoms tagged 0 stayed where the potentials put them, and those tagged 2 moved as one body. The undoped stacks' and crystalline oxides' values were calculated beforehand in the DFT code, with the same PAW files. A threshold shift is the vacuum step of a blank, which is the same stack with a layer of HfO₂, less this stack's. The blank's layer has as many cations as this one. What HSE06 adds to the blank is taken from a blank with eight. No cell was tested for whether bonds still join the silica to the hafnia.", "check_against_measurements": "At this dose the method failed its check. With La, Al and Y, mean shifts from the blank were 0.37 V off, where predicting no shift gives 0.29, though the three came out in the measured order. From the stack with no layer, which wasn't the check's zero, they were 0.20 V off. The measured values were interpolated or scaled from other doses, and the other elements and quantities are unchecked at this one. No measured shift was compared for Hg.", "limits": "There is no silicon channel, gate metal or fixed charge, and the layer was put at the interface by hand. The potentials have no explicit long-range electrostatics. PET-MAD's energies favour large dipoles more than r²SCAN's do, so it probably exaggerates differences between layers. The slab's free faces can set its gap. The melt's height is fixed by an assumed volume for each oxide, which the added thickness mostly repeats.", "note": "This is one small glass. Its step scatters from glass to glass by 0.6 to 1.2 V, depending on the layer, so only the mean of many is a prediction. A state's shares are as the DFT code divides it among the atoms, and another division would give other shares.", "zero_of_the_shifts": "The blank only adds HfO₂ to HfO₂, which should shift nothing, yet its vacuum step lies 0.41 ± 0.05 V from that of the stack with no layer, for an unknown cause. So the zero of these shifts is unsure by about that much, and those from the blank were mostly more negative than the measured ones.", "left_out_of_the_mean_because": "the gap was under 0.2 eV", "r2SCAN": {"vacuum_step_hafnia_less_silica_eV": -0.583, "slab_gap_eV": 0.059, "highest_filled_state_shares": {"Si": 0.0, "O": 0.95, "Hf": 0.04, "Hg": 0.0}, "lowest_empty_state_shares": {"Si": 0.0, "O": 0.66, "Hf": 0.02, "Hg": 0.32}, "threshold_shift_V": -0.92, "largest_force_left_eV_per_angstrom": 0.36, "dopants": {"Hg": {"effective_coordination_number": 2.2, "oxygen_bond_angstrom": 2.064, "share_of_its_oxygens_on_Si": 0.24, "share_of_its_oxygens_on_Hf": 0.53}}, "Si_O_Si_bridges": 46, "oxygens_on_one_Si": 4, "O_O_bonds": 0}, "structure_from_the_learned_potentials": {"cell_angstrom": [10.5, 10.5, 30.0], "elements": "Si O O Si O O Si O O O O O O O O O O O Si Si O Si O O O O Si Si O O Si O O Si Si O Si O Si Si O O O O Si Si O O O O O O O Si Si O O O Si Si Si O O Si O O O Si O O O Si O O O O Hf O O O O Hf O O O O Hf O O O O O O Hf O Hf O O Hf O O O O Hf Hf Hf Hf Hf O Hf Hf Hf Hf O Hf Hf Hf O Hf O O O O Hf O Hf O O O O O O O O O O Hf O O Hf O Hf O O Hg Hg Hg O O Hg O O Hg Hg O Hg O O Hg Hg O Hg O O Hg O O Hg", "tags": "001001101000110110010000100110111011001001111000011011011100100101110101111211211112112222121222212212221121211121221122111221112212122211222112111111111111111111111111", "positions_angstrom": [[9.808, 4.388, 5.922], [6.827, 3.411, 7.716], [9.67, 6.785, 12.057], [0.954, 9.727, 6.37], [6.502, 7.398, 5.374], [4.965, 6.738, 9.771], [2.915, 4.446, 9.059], [2.878, 5.903, 8.278], [8.687, 7.512, 9.704], [0.759, 0.532, 5.384], [5.803, 4.938, 5.926], [9.678, 7.114, 7.378], [5.584, 5.574, 12.101], [4.475, 0.791, 11.462], [9.866, 4.404, 7.537], [3.103, 8.383, 9.127], [9.813, 10.053, 17.368], [4.779, 7.23, 7.211], [6.358, 0.833, 6.358], [8.719, 0.521, 11.106], [8.28, 4.0, 5.528], [10.03, 7.358, 5.814], [0.396, 3.266, 5.43], [7.738, 0.859, 7.256], [6.444, 4.448, 9.992], [0.888, 8.255, 5.688], [6.811, 3.658, 6.12], [10.067, 7.008, 10.518], [2.366, 9.895, 11.147], [4.859, 0.7, 7.074], [0.005, 4.281, 8.968], [3.195, 7.292, 11.548], [5.93, 2.917, 12.075], [3.263, 0.778, 7.508], [5.825, 3.396, 8.948], [2.866, 4.503, 10.697], [3.914, 7.117, 8.554], [10.159, 9.804, 7.392], [5.843, 1.557, 11.182], [6.037, 6.415, 6.569], [4.265, 3.652, 8.535], [9.587, 3.576, 17.23], [5.895, 1.933, 9.61], [1.51, 3.718, 8.72], [4.82, 6.893, 11.397], [0.844, 1.93, 6.234], [7.196, 6.24, 7.728], [6.655, 10.052, 5.377], [10.175, 5.834, 5.248], [2.174, 2.055, 11.34], [0.072, 5.692, 9.736], [2.39, 1.992, 6.798], [0.824, 8.019, 10.41], [3.021, 0.817, 10.746], [7.415, 8.677, 5.771], [9.327, 1.816, 11.864], [9.527, 3.363, 9.857], [3.155, 0.924, 9.122], [9.21, 0.554, 7.903], [8.287, 7.394, 8.146], [2.065, 3.61, 11.863], [6.299, 2.237, 5.513], [8.869, 8.301, 5.127], [2.377, 8.38, 10.6], [10.222, 1.77, 7.434], [8.164, 4.26, 11.983], [9.144, 9.626, 11.785], [6.558, 4.343, 11.599], [7.6, 8.695, 7.413], [9.029, 0.487, 9.506], [2.43, 9.941, 7.038], [9.483, 3.385, 11.482], [9.774, 2.729, 21.008], [6.528, 9.454, 17.34], [6.258, 5.467, 21.122], [6.298, 9.023, 24.862], [6.311, 4.209, 19.425], [0.974, 5.498, 19.183], [2.8, 9.025, 24.864], [2.79, 2.733, 20.973], [8.125, 8.278, 19.149], [9.776, 9.527, 19.529], [4.602, 8.307, 19.199], [4.544, 6.62, 22.86], [9.852, 7.993, 20.959], [8.123, 5.517, 19.223], [4.542, 2.622, 24.436], [9.796, 6.584, 24.821], [1.046, 9.344, 23.051], [2.796, 3.77, 24.874], [2.637, 4.19, 17.341], [6.294, 1.329, 24.807], [7.104, 0.592, 11.41], [2.796, 10.46, 23.33], [1.038, 1.374, 22.851], [6.298, 10.46, 23.334], [4.542, 1.369, 22.85], [0.966, 8.188, 19.008], [9.797, 10.464, 23.337], [9.798, 9.027, 24.869], [9.816, 5.436, 21.205], [4.547, 9.342, 23.045], [8.046, 1.373, 22.855], [4.548, 7.876, 24.44], [1.062, 1.602, 20.747], [7.995, 1.641, 20.766], [1.044, 2.622, 24.441], [2.74, 4.163, 19.474], [6.291, 3.771, 24.864], [1.041, 6.827, 20.714], [8.08, 6.882, 20.688], [9.758, 4.144, 19.529], [8.049, 7.876, 24.441], [6.347, 7.983, 20.93], [6.294, 5.21, 23.34], [2.795, 5.211, 23.346], [4.552, 6.925, 20.7], [0.388, 9.846, 14.337], [1.047, 7.878, 24.446], [9.794, 1.331, 24.811], [8.012, 3.015, 19.222], [2.832, 0.217, 21.192], [2.742, 7.994, 20.847], [9.796, 5.214, 23.347], [8.05, 6.622, 22.859], [2.886, 9.514, 19.392], [9.805, 0.208, 21.222], [6.286, 0.214, 21.187], [8.047, 4.096, 23.054], [8.05, 9.345, 23.048], [2.767, 5.456, 21.172], [2.796, 6.583, 24.817], [4.563, 0.312, 19.205], [2.792, 1.329, 24.802], [1.045, 4.097, 23.059], [6.299, 6.58, 24.811], [6.346, 9.459, 19.418], [8.078, 0.291, 19.309], [4.542, 4.093, 23.049], [8.044, 2.624, 24.441], [9.794, 3.773, 24.873], [4.553, 1.642, 20.713], [8.308, 7.066, 15.178], [1.042, 6.625, 22.863], [8.61, 8.715, 16.331], [1.755, 9.791, 15.762], [9.653, 1.555, 17.231], [4.434, 5.63, 19.142], [6.275, 2.753, 20.983], [7.426, 8.557, 12.062], [1.07, 0.209, 19.303], [5.496, 8.142, 12.137], [0.286, 4.741, 16.118], [1.218, 7.314, 17.183], [4.535, 3.094, 19.2], [3.279, 2.575, 16.382], [1.234, 6.366, 15.363], [6.25, 4.454, 17.346], [5.144, 10.453, 16.359], [4.348, 5.908, 16.934], [2.908, 9.368, 17.346], [3.487, 5.387, 14.536], [0.435, 3.913, 11.986], [1.005, 2.986, 19.226], [7.379, 5.717, 16.316], [2.719, 3.892, 13.28], [3.768, 0.982, 15.319], [10.447, 8.133, 13.402]]}, "structure_after_r2SCAN": {"cell_angstrom": [10.5, 10.5, 30.0], "elements": "Si O O Si O O Si O O O O O O O O O O O Si Si O Si O O O O Si Si O O Si O O Si Si O Si O Si Si O O O O Si Si O O O O O O O Si Si O O O Si Si Si O O Si O O O Si O O O Si O O O O Hf O O O O Hf O O O O Hf O O O O O O Hf O Hf O O Hf O O O O Hf Hf Hf Hf Hf O Hf Hf Hf Hf O Hf Hf Hf O Hf O O O O Hf O Hf O O O O O O O O O O Hf O O Hf O Hf O O Hg Hg Hg O O Hg O O Hg Hg O Hg O O Hg Hg O Hg O O Hg O O Hg", "tags": "001001101000110110010000100110111011001001111000011011011100100101110101111211211112112222121222212212221121211121221122111221112212122211222112111111111111111111111111", "positions_angstrom": [[9.808, 4.388, 5.922], [6.827, 3.411, 7.716], [9.747, 6.893, 12.034], [0.954, 9.727, 6.37], [6.502, 7.398, 5.374], [4.958, 6.708, 9.77], [2.914, 4.44, 9.056], [2.878, 5.903, 8.278], [8.689, 7.508, 9.704], [0.759, 0.532, 5.384], [5.803, 4.938, 5.926], [9.678, 7.114, 7.378], [5.541, 5.542, 12.111], [4.429, 0.847, 11.48], [9.866, 4.404, 7.537], [3.148, 8.407, 9.113], [10.354, 9.267, 16.812], [4.779, 7.23, 7.211], [6.358, 0.833, 6.358], [8.685, 0.539, 11.103], [8.28, 4.0, 5.528], [10.03, 7.358, 5.814], [0.396, 3.266, 5.43], [7.738, 0.859, 7.256], [6.441, 4.448, 10.0], [0.888, 8.255, 5.688], [6.811, 3.658, 6.12], [10.09, 7.021, 10.476], [2.375, 9.869, 11.141], [4.859, 0.7, 7.074], [0.01, 4.276, 8.961], [3.188, 7.288, 11.525], [5.958, 2.916, 12.096], [3.263, 0.778, 7.508], [5.824, 3.4, 8.946], [2.862, 4.462, 10.703], [3.914, 7.117, 8.554], [10.159, 9.804, 7.392], [5.822, 1.562, 11.192], [6.037, 6.415, 6.569], [4.265, 3.652, 8.535], [10.168, 2.808, 16.571], [5.888, 1.947, 9.626], [1.513, 3.713, 8.713], [4.807, 6.878, 11.386], [0.844, 1.93, 6.234], [7.196, 6.24, 7.728], [6.655, 10.052, 5.377], [10.175, 5.834, 5.248], [2.06, 1.998, 11.233], [0.081, 5.679, 9.744], [2.39, 1.992, 6.798], [0.845, 8.028, 10.294], [2.999, 0.795, 10.722], [7.415, 8.677, 5.771], [9.27, 1.839, 11.878], [9.544, 3.36, 9.866], [3.176, 0.9, 9.116], [9.21, 0.554, 7.903], [8.287, 7.394, 8.146], [2.051, 3.52, 11.822], [6.299, 2.237, 5.513], [8.869, 8.301, 5.127], [2.389, 8.375, 10.559], [10.222, 1.77, 7.434], [8.174, 4.299, 11.972], [9.134, 9.665, 11.815], [6.566, 4.344, 11.6], [7.6, 8.695, 7.413], [9.021, 0.494, 9.513], [2.43, 9.941, 7.038], [9.481, 3.397, 11.485], [10.34, 1.971, 20.332], [7.019, 8.617, 16.724], [6.857, 4.7, 20.539], [6.847, 8.246, 24.257], [6.829, 3.42, 18.855], [1.525, 4.745, 18.577], [3.348, 8.249, 24.258], [3.339, 1.982, 20.383], [8.677, 7.48, 18.536], [10.318, 8.761, 18.961], [5.151, 7.386, 18.447], [5.093, 5.843, 22.254], [10.394, 7.231, 20.366], [8.633, 4.731, 18.58], [5.091, 1.845, 23.83], [10.345, 5.807, 24.215], [1.595, 8.568, 22.445], [3.345, 2.994, 24.268], [3.302, 3.746, 16.685], [6.842, 0.552, 24.201], [7.067, 0.572, 11.4], [3.345, 9.683, 22.725], [1.587, 0.598, 22.245], [6.847, 9.684, 22.728], [5.091, 0.593, 22.245], [1.514, 7.432, 18.434], [10.346, 9.687, 22.731], [10.347, 8.251, 24.263], [10.346, 4.676, 20.558], [5.096, 8.566, 22.439], [8.595, 0.596, 22.249], [5.097, 7.099, 23.835], [1.622, 0.844, 20.131], [8.541, 0.876, 20.157], [1.592, 1.845, 23.835], [3.304, 3.412, 18.907], [6.84, 2.994, 24.258], [1.576, 6.048, 20.138], [8.625, 6.083, 20.09], [10.312, 3.379, 18.876], [8.598, 7.1, 23.836], [6.863, 7.23, 20.307], [6.843, 4.434, 22.734], [3.344, 4.435, 22.741], [5.114, 6.127, 20.172], [0.961, 9.941, 14.024], [1.596, 7.102, 23.84], [10.343, 0.555, 24.206], [8.543, 2.235, 18.577], [3.376, -0.547, 20.558], [3.325, 7.233, 20.216], [10.345, 4.437, 22.742], [8.598, 5.846, 22.253], [3.406, 8.734, 18.799], [10.361, -0.533, 20.595], [6.831, -0.547, 20.567], [8.596, 3.32, 22.448], [8.599, 8.568, 22.443], [3.286, 4.694, 20.576], [3.345, 5.806, 24.211], [5.12, -0.566, 18.623], [3.341, 0.552, 24.196], [1.594, 3.321, 22.453], [6.848, 5.804, 24.206], [6.911, 8.681, 18.828], [8.598, -0.505, 18.709], [5.09, 3.317, 22.443], [8.593, 1.848, 23.835], [10.342, 2.996, 24.267], [5.092, 0.838, 20.114], [8.678, 6.316, 14.72], [1.591, 5.848, 22.257], [9.127, 7.917, 15.857], [2.334, 9.388, 15.35], [10.217, 0.78, 16.581], [5.041, 4.761, 18.707], [6.804, 1.991, 20.363], [7.449, 8.539, 12.054], [1.645, -0.564, 18.671], [5.518, 8.109, 12.116], [0.703, 4.076, 15.414], [1.583, 6.648, 16.586], [5.05, 2.242, 18.551], [4.033, 2.11, 15.815], [1.535, 5.82, 14.733], [6.544, 3.705, 16.719], [5.77, 9.82, 15.801], [4.834, 5.801, 16.735], [3.527, 8.496, 16.7], [3.777, 5.076, 14.392], [0.44, 3.892, 12.02], [1.606, 2.222, 18.551], [7.704, 4.985, 15.796], [2.77, 3.616, 13.238], [4.471, 0.458, 14.82], [10.7, 8.298, 13.189]]}, "run_times": ["melt and quench of 2 cells with the learned potential PET-MAD, 64 runs (168 atoms): 2,185 to 7,542 s each on 4 vCPUs (AMD EPYC, Intel Xeon).", "r²SCAN relaxation, 117 runs (168 atoms): 182 to 1,627 s each on 16 vCPUs (AMD EPYC, Intel Xeon).", "HSE06 single point, 3 runs (168 atoms): 560 to 1,955 s each on 16 vCPUs (AMD EPYC, Intel Xeon)."]}